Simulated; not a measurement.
{"formula": "Sc4Te3Se", "space_group": "Cmmm", "property": "surface energy and work function", "of": {"face": "(0 1 0)", "terminations": ["Sc, with 2 Te at 0.23 Å beneath it as cut", "Sc2TeSe, with Sc at 2.67 Å beneath it as cut"]}, "method": {"name": "r²SCAN on a slab", "program": "dft", "known_error": "In our r²SCAN tests, work functions were 0.2 eV too low on average and up to 0.7 (37 faces of 16 crystals), and five elements' mean surface energies within 21% of measurement; compounds' are untested."}, "notes": ["The surface stress is rough: in our test on one face of a metal, it went from 0.8 to 1.9 N/m with the mesh and the thickness.", "The cut breaks 9.0 Sc–Te (2.91 to 3.13 Å) and 3.0 Sc–Se (2.67 Å) bonds per nm², for the two new faces together.", "The slab's two sides differ, so its energy and stress are their means, and any pair of numbers is in the order of the terminations.", "The slab is bare and stoichiometric. A learned potential (PET-OMat) chose its cut and starting positions, from which r²SCAN relaxed it, with its middle held. A reconstruction may have been missed, and no other thickness was tried.", "The values leave out spin–orbit coupling."], "caution": "Some of these results are doubtful; see the notes after them.", "values": {"mean_surface_energy_J_per_m2": 0.39, "work_function_eV": [3.31, 3.1], "mean_tensile_surface_stress_averaged_over_directions_N_per_m": 2.1, "outer_atoms_move_out_from_slab_middle_A": [{"Sc": -0.52}, {"Sc": -0.17, "Te": 0.13, "Se": 0.3}]}, "structure": {"cell": {"a": 8.182, "b": 11.585, "c": 4.091}, "sites": [["Sc", "4g", 0.218, 0, 0], ["Sc", "4j", 0, 0.2301, 0.5], ["Te", "2c", 0.5, 0, 0.5], ["Te", "4e", 0.25, 0.25, 0], ["Se", "2d", 0, 0, 0.5]], "relaxed_in": "r²SCAN", "starting_structure": "a calculated one from the Alexandria database", "slab": {"atoms": 24, "thickness_A": 17.4, "surface_cell": {"a": 4.09, "b": 8.18, "gamma": 90.0}}}, "ground_state": {"method": "r²SCAN", "program": "dft", "energy_above_hull_meV_per_atom": 73, "magnetic_order": "none"}, "notes_on_the_results": {"notes": ["The atoms of so soft a crystal can stay where the learned potential left them, with forces under the limit, so the outer atoms' moves are unsure."]}, "run_times": {"this_property": ["The learned potential PET-OMat, first guess at the structure, which DFT may not use (8 atoms): 7 s on 4 vCPUs (AMD EPYC).", "The learned potential PET-OMat, screening and relaxations of candidate slabs, 3 runs (at most 112 atoms): from 45 s (1 face) to 4.5 min (13 faces) on 16 vCPUs (AMD EPYC), summing to 6.1 min.", "r²SCAN relaxation in a fixed cell (24 atoms, 45 k-points, cell with vacuum, 5 steps): 95 s on 4 vCPUs (AMD EPYC 9R45).", "r²SCAN relaxation in a fixed cell, 2 runs (32 atoms, cell with vacuum): 30 s (25 k-points, 4 steps) and 94 s (30 k-points, 6 steps) on 16 vCPUs (AMD EPYC).", "r²SCAN single point (24 atoms, 98 k-points, cell with vacuum): 4 s on one H100 GPU.", "r²SCAN single point (8 atoms, 1,176 k-points): 1.8 min on 4 vCPUs (Intel Xeon Platinum 8488C).", "r²SCAN single point, 4 runs: from 19 s (8 atoms, 1,127 k-points) to 56 s (32 atoms, 56 k-points, cell with vacuum) on 16 vCPUs (AMD EPYC), summing to 2.1 min.", "Together these used 3.0 vCPU-hours and 4 s of an H100.", "These runs were for 3 cuts of its faces together."]}}